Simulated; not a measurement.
{"fragment": "Al(N(CH3)2)Cl2", "formula": "AlC2H6NCl2", "face": "IrAl(110)", "about": "Part of a network of reactions for the thermal atomic layer deposition of IrAl on itself. The slab was cut from the crystal at rev-vdW-DF2's lattice (a = 3.006 Å), and is 6.5 Å thick, with its lowest 50% of atoms held and Al and Ir outermost. In rev-vdW-DF2 it had the lowest surface energy, by only 1 to 3%, of 8 endings of 5 low-index faces that aren't polar, each in its smallest cell, at chemical potentials midway between those of the film's equilibria with its two neighbouring solids. In rev-vdW-DF2's tests of this slab with Cl, CO and an adatom, a finer k-mesh than the energies' moved an energy of adsorption by up to 0.04 eV (2.2%), a wider cell (where the site was the same) by 0.02 eV (1.0%), and more held layers by 0.08 eV (4.1%), where the percentages are of those energies' mean size.", "method": "Plane-wave PAW DFT. rev-vdW-DF2 made the structures and vibrations, from starts that learned potentials proposed, and r²SCAN+rVV10, optB88-vdW and RPBE are single points on those structures. optB88-vdW is close kin to rev-vdW-DF2, so their agreement shows little, and RPBE has no dispersion, so it binds large fragments too weakly. A star marks what is adsorbed. Each fragment is alone in its cell on a clean face, where a film that grows is crowded and rough. Energies are electronic, with no zero-point energy unless they say so. The slab is Al32Ir32, with its lowest 32 atoms held, in a cell of 1.02 nm² by 25 Å, with a dipole correction. Its k-mesh is 2×2 shifted for structures and 3×3 for energies, which are extrapolated from a Gaussian smearing of 0.2 eV. Each energy had a search for lower electronic states. rev-vdW-DF2's also tested for a magnet, and the other methods have spin only where it found one. Free molecules and solids were relaxed in rev-vdW-DF2 too, in cells and meshes of their own, and each method has one cutoff for them and the slab. Atoms count as bonded within 1.22 times the sum of their covalent radii plus 0.1 Å, and hollows of different stacking aren't told apart. Wavenumbers are with the slab held still, so by the reduced mass the stretch of a bond to one of its atoms is too low, by up to about half where that atom is much the lighter.", "search": "The learned potential PET-MAD relaxed 112 starts, which were made by docking it at random sites. It then tried 96 changes to the lowest. Another learned potential relaxed 144 more starts. DFT relaxed 5 of the proposed structures.", "known_errors": ["Against 9 binding energies of H, O and small molecules on Ru, Rh and Ir, derived from measurements, the mean absolute error was 0.33 eV (29% of the mean size) in rev-vdW-DF2, 0.49 (43%) in r²SCAN+rVV10, 0.33 (29%) in optB88-vdW and 0.29 (25%) in RPBE. In rev-vdW-DF2, all of them were too strong. RPBE's error is mostly that of NH₃ and two alkanes, which it binds too weakly or not at all. In rev-vdW-DF2, 7 differences between them of over 0.2 eV (0.61 on average) were 25% off, and 100% had the right sign. So rev-vdW-DF2 missed our pass mark (0.2 eV and 25%, with differences under 50% off and 85% right in sign). Trends between faces are barely tested. No measured case had a halogen, a precursor or a large ligand, or was on Mo or a compound.", "In all 26 whole reactions that were checked against tabulated enthalpies (of metal halides, carbonyls and RuO₄), all four methods put the way from the gaseous precursor to the film too far uphill, by a mean 1.6 to 1.9 eV a molecule (47% to 57% of the mean size). Their spread doesn't show this error, and how it's shared among the steps is unknown.", "A random 75 early fragments were searched again, about three times as hard and from another seed. In rev-vdW-DF2 that found a state over 0.1 eV lower (3% of a mean formation energy) in 6 of them, by at most 0.8 eV. The larger ones among them had had about 50 to 65 starts on PET-MAD, where later ones have 112."], "first_starts_that_became_something_else_on_PET-MAD": {"Al(N(CH3)2)Cl* + Cl*": 7}, "adsorption_energy_eV": {"reaction": "Al(N(CH3)2)Cl2(g) → Al(N(CH3)2)Cl2*", "rev-vdW-DF2": -2.57, "r²SCAN+rVV10": -2.82, "optB88-vdW": -2.61, "RPBE": -1.19, "range": "1.63 eV, 71% of their mean size (0.25 eV without RPBE)", "signs": "agree"}, "formation_energy_eV": {"reaction": "Al(solid) + 2 CH4(g) + NH3(g) + 2 HCl(g) → Al(N(CH3)2)Cl2* + 3.5 H2(g)", "rev-vdW-DF2": -3.1, "r²SCAN+rVV10": -3.2, "optB88-vdW": -3.45, "RPBE": -1.17, "range": "2.28 eV, 84% of their mean size (0.35 eV without RPBE)", "signs": "agree"}, "desorption": {"about": "Whole, by detailed balance with an ideal gas, assuming that every collision sticks with no barrier, on 15 sites a nm². It may react sooner. The adsorbate's atoms vibrate harmonically on a rigid slab, with imaginary modes and those under 50 cm⁻¹ raised to that, which understates the entropy of what is loosely bound.", "°C": [200, 300, 400], "rev-vdW-DF2_zero_point_change_on_adsorbing_eV": 0.03, "free_energy_of_adsorption_at_10_Pa_eV": {"rev-vdW-DF2": [-1.12, -0.83, -0.54], "r²SCAN+rVV10": [-1.38, -1.09, -0.8], "optB88-vdW": [-1.17, -0.88, -0.59], "RPBE": [0.26, 0.55, 0.83]}, "log10_rate_constant_per_s": {"rev-vdW-DF2": [-8.1, -3.5, -0.3], "r²SCAN+rVV10": [-10.8, -5.8, -2.2], "optB88-vdW": [-8.6, -3.9, -0.7], "RPBE": [6.6, 8.6, 10.0], "range": [17.4, 14.4, 12.2], "range_without_RPBE": [2.7, 2.3, 1.9]}}, "in_rev-vdW-DF2": {"bonded": "Al to 1 Al and 1 Ir; N to 1 Al; Cl to 1 Ir", "bonds_to_the_slab_Å": {"Al1–Ir(s)": [2.46], "Al1–Al(s)": [2.83], "N6–Al(s)": [2.02], "Cl11–Ir(s)": [2.58]}, "own_bonds_Å": {"Al1–N6": 1.95, "C2–N6": 1.48, "N6–C7": 1.48, "Al1–Cl11": 2.31, "Al1–Cl12": 2.13}, "bader_charge_e": -0.09, "bader_charges_e": {"Al1": 2.26, "C2": 0.29, "N6": -1.5, "C7": 0.3, "Cl11": -0.69, "Cl12": -0.82}, "work_function_eV": {"clean": 5.22, "with_it": 5.21}, "d_band_centre_of_the_bonded_atoms_when_clean_eV": -1.69, "largest_move_of_a_slab_atom_Å": 0.44, "wavenumbers_cm-1": "48 63 69 90 128 152 168 180 199 218 248 262 290 331 356 456 495 533 886 1014 1075 1086 1137 1203 1386 1412 1414 1432 1436 1449 2905 2911 2969 2973 2981 3020", "poses_and_their_eV_above_it_on_the_structures_mesh": [["Al to 1 Al and 1 Ir; N to 1 Al; Cl to 1 Ir", 0.0], ["Al to 2 Al and 1 Ir; N to 1 Al; Cl to 1 Al", 0.04], ["Al to 1 Al and 1 Ir; N to 1 Al; Cl to 1 Ir", 0.13], ["Al to 1 Al and 2 Ir; N to 1 Ir; Cl to 1 Al", 0.2]], "structure_Å": "Al1 0.00 0.00 2.17; C2 1.80 -2.00 3.03; H3 1.01 -2.62 2.58; H4 1.59 -1.92 4.11; H5 2.77 -2.51 2.88; N6 1.82 -0.65 2.42; C7 2.81 0.17 3.18; H8 3.80 -0.30 3.12; H9 2.51 0.24 4.24; H10 2.87 1.18 2.76; Cl11 0.47 2.26 2.26; Cl12 -1.21 -0.39 3.88; Al(s) 2.13 -0.63 0.42; Ir(s) -0.54 -0.53 -0.17; Ir(s) 1.25 1.86 -0.17"}, "run_times": ["a search for a fragment's poses with the learned potential PET-MAD (76 atoms): 667 s on 16 vCPUs (Intel Xeon).", "relaxations with a learned potential, and not DFT (76 atoms): 30 s on one shared H100.", "rev-vdW-DF2 relaxation of a slab, 6 runs (64 to 76 atoms): 18 to 190 s each on 16 vCPUs (AMD EPYC, Intel Xeon).", "rev-vdW-DF2 single point on a slab, with a search for lower electronic states, 4 runs (64 to 76 atoms): 13 to 418 s each on 16 vCPUs (AMD EPYC, Intel Xeon).", "r²SCAN+rVV10 single point on a slab, with a search for lower electronic states, 2 runs (64 to 76 atoms): 79 to 202 s each on 16 vCPUs (AMD EPYC, Intel Xeon).", "optB88-vdW single point on a slab, with a search for lower electronic states, 2 runs (64 to 76 atoms): 30 to 43 s each on 16 vCPUs (AMD EPYC).", "RPBE single point on a slab, with a search for lower electronic states, 2 runs (64 to 76 atoms): 19 to 27 s each on 16 vCPUs (AMD EPYC).", "rev-vdW-DF2 force constants of an adsorbate by finite differences in the DFT code, 2 runs (76 atoms): 658 to 1,264 s each on 16 vCPUs (Intel Xeon)."]}